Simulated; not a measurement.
{"formula": "TaCo4Al3", "space_group": "I4/mmm", "property": "orbital make-up of the electronic states", "method": {"name": "r²SCAN, with Löwdin's projections of the states", "program": "our DFT code", "known_error": "In our tests on 61 crystals, our DFT code and VASP agreed within 0.05 eV on a centre and 1 point on a share nine times in ten, but another choice of orbitals often changes a share by 10 to 60% of itself, and typically moves a centre by 0.1 eV, or by 0.3 for an early metal's d and 0.7 for a metal's p."}, "notes": ["Our DFT code projects the states on free atoms' orbitals, made orthogonal by Löwdin's method, and our own script averages over energy, so counts and shares are approximate.", "A shell's centre is the mean energy of the middle 80% of its filled states, over all its element's atoms, and its marks are the means around their 10% and 90% points. Its count includes its share of the bonds, so a formally empty shell has one too.", "Energies are from the Fermi level, and states are counted down to −12 eV, or −17 for Ta 5d and Al 3p. A shell may have gaps between its marks, so its centre is a mean and needn't be a level. Weight in a distant band can pull a mark far out, and the centre too.", "Densities of states are of both spins, and are converged to about 5%, except beside narrow peaks and in dips. Those at the Fermi level are averaged over about 0.1 eV, so beside a steep edge they take in its tail.", "The rest of the states lies in shells that aren't named, such as most elements' outer s, or in no orbital, as between the atoms. Most metals' empty p shells aren't projected on, so their neighbours' counts and shares take in part of that weight.", "These states are calculated without spin–orbit coupling, which would split Ta 5d.", "The remaining notes are on the crystal's structure and ground state.", "r²SCAN puts the magnetic metals Cr, Fe and Co too low in energy beside many of their compounds, so one that has been made can seem unstable, most of all where that element is among its competing phases.", "r²SCAN can give a metal moments that are too large, or that the real one lacks, and can choose the wrong order."], "values": {"filled_shells": {"Ta 5d": {"electrons_per_atom": 4.1, "centre_eV": -3.27, "lower_mark_eV": -5.7, "upper_mark_eV": -1.3}, "Co 3d": {"electrons_per_atom": 8.0, "centre_eV": -2.02, "lower_mark_eV": -3.9, "upper_mark_eV": -0.8}, "Al 3p": {"electrons_per_atom": 2.4, "centre_eV": -4.0, "lower_mark_eV": -7.6, "upper_mark_eV": -1.2}}, "states_at_the_fermi_level_per_eV_per_atom": 0.25, "mean_states_per_eV_per_atom_in_ranges_from_the_fermi_level": {"−1.5 to 0 eV": 1.14, "−0.3 to 0 eV": 0.37, "0 to 0.3 eV": 0.21, "0 to 1.5 eV": 0.41}, "shares_at_the_fermi_level_percent": {"Co 3d": 54, "Al 3p": 18, "Ta 5d": 15, "the rest": 13}, "states_at_the_fermi_level_per_eV_per_atom_of_its_element": {"Ta 5d": 0.3, "Co 3d": 0.27, "Al 3p": 0.12}}, "structure": {"cell": {"a": 4.1, "c": 11.61}, "sites": [["Ta", "2a", 0, 0, 0], ["Co", "8g", 0, 0.5, 0.1268], ["Al", "2b", 0, 0, 0.5], ["Al", "4e", 0, 0, 0.2524]], "relaxed_in": "r²SCAN", "starting_structure": "a calculated one from the Alexandria database"}, "ground_state": {"method": "r²SCAN", "program": "our DFT code", "energy_above_hull_meV_per_atom": 26, "magnetic_order": "ferromagnetic"}, "notes_on_the_results": {"notes": ["Within 1.5 eV of the Fermi level the density of states, per eV and atom and averaged over about 0.1 eV, is highest (2.36) at −1.25 eV. Within 1.5 eV of the Fermi level it is lowest (0.20) at +0.20 eV."]}, "run_times": {"this_property": ["Our DFT code, r²SCAN single point with density of states (8 atoms, 9×9×9 k-mesh, 17×17×17 k-mesh for the density of states, spin-polarised): 34 s on 16 vCPUs (AMD EPYC)."]}}